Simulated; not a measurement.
{"formula": "Mg10Si3O14F4", "space_group": "Pnnm", "property": "band gap", "method": {"name": "HSE06, without phonons or spin–orbit coupling, but for the values that name the coupling", "program": "dft"}, "notes": ["HSE06's band edges were sought on its k-mesh, at points where the ground state's bands lie at or near their edges, and where its own levels pointed to a narrower gap. So a place that symmetry doesn't fix is usually taken from those bands, and is only rough.", "Coordinates of k are in the reciprocal axes of the conventional cell.", "The remaining notes are on the crystal's structure and ground state.", "The measured crystal that matches it was made under high pressure, and may be only metastable at normal pressure."], "structure": {"cell": {"a": 5.031, "b": 13.944, "c": 8.629}, "sites": [["Mg", "4e", 0, 0, 0.3464], ["Mg", "4f", 0, 0.5, 0.3166], ["Mg", "4g", 0.3356, 0.1707, 0], ["Mg", "8h", 0.1519, 0.8244, 0.1797], ["Si", "2a", 0, 0, 0], ["Si", "4g", 0.0087, 0.3757, 0], ["O", "4g", 0.0074, 0.2563, 0], ["O", "4g", 0.2873, 0.5796, 0], ["O", "4g", 0.3076, 0.9192, 0], ["O", "8h", 0.1461, 0.0732, 0.1458], ["O", "8h", 0.1711, 0.4097, 0.1585], ["F", "8h", 0.0073, 0.2575, 0.3352]], "relaxed_in": "r²SCAN", "starting_structure": "a measured one from the Crystallography Open Database"}, "values": {"band_gap_eV": 6.96, "gap_type": "indirect", "valence_top_at": "near k = (0.21, 0.11, 0.47)", "conduction_bottom_at": "Γ", "least_direct_gap_eV": 6.99, "least_direct_gap_at": "Γ", "band_gap_with_spin_orbit_eV": 6.96}, "ground_state": {"method": "r²SCAN", "program": "dft", "energy_above_hull_meV_per_atom": 36, "band_gap_eV": 5.9, "magnetic_order": "none"}, "notes_on_the_results": {"notes": ["Spin–orbit coupling doesn't change the gap in r²SCAN on this structure, and so is taken not to change HSE06's."], "on_the_method": {"known_error": "In our tests on 19 crystals other than halides to which it gave over 6 eV, HSE06 missed the measured gap, mostly an edge of absorption, by 0.65 eV on average, and was usually too narrow."}}, "run_times": {"this_property": ["HSE06 single point with band energies (62 atoms, 18 k-points, bands at 7 k-points): 64 s on 32 vCPUs (AMD EPYC).", "r²SCAN+SOC single point with band energies (62 atoms, 16 k-points, with a search for the band edges over many further k-points): 47 s on 16 vCPUs (AMD EPYC).", "Together these used 47 vCPU-minutes.", "Of these, the runs added for a study of the band edges with spin–orbit coupling (methods run: r²SCAN+SOC) used 13 vCPU-minutes.", "A calculation may also rest on runs that weren't added for it."]}}